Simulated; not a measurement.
{"formula": "Ti3O3N2", "space_group": "Cmcm", "property": "point defect", "of": {"defect": "O on N's site"}, "method": {"name": "r²SCAN supercell at one k-point, searched from several starting structures in PBEsol, relaxed in VASP, given its energies by single points in our DFT code, corrected for its size, and set against HSE06's band edges", "program": "VASP 6.6.1 for the supercells' structures, with our DFT code for their energies, our DFT code for the band edges and the permittivity, and pydefect 0.10.1 for the correction", "known_error": "This sort of defect wasn't checked systematically, but donors' levels deeper than 0.1 eV were 0.4 eV from measured ones on average, and anion vacancies' 0.6 eV; formation energies were 0.5 eV off for Schottky and Frenkel pairs, nearly all in halides, and a like calculation of neutral oxygen vacancies was 0.8 eV off. All those tests but the oxygen vacancies' had VASP's energies for the supercells, and not our DFT code's. The cells weren't relaxed again in our DFT code, which would usually change the energies only slightly."}, "notes": ["Charges from +1 to −1 were calculated, in a supercell of 80 atoms whose images lie 9.7 Å apart. There, at one mean-value k-point, away from Γ, VASP relaxed eight defect structures with PBEsol, and then, with r²SCAN, the best at each charge that the defect held. A relaxation stops, often at its first step in the second functional, once it is predicted to gain under 4 meV more in the first or 8 meV in the second, and that gain is counted. One that runs out of steps may have up to 50 meV left. The size correction (after Kumagai and Oba) uses a static permittivity of 22 to 58 by axis.", "Only the nearest neighbours are listed, so longer bonds may be left out. In such a compound of Ti, HSE06's gap may be too wide as well as too narrow, and the levels' depths err with it. The edges' error also passes into the formation energies of charged states, and of those with a shallow or localised carrier.", "The remaining notes are on the crystal's structure and ground state.", "The gap in r²SCAN is typically 20 to 30% too narrow, by our tests."], "caution": "Some of these results are doubtful; see the notes after them.", "values": {"host_band_gap_eV": 2.73, "stable_charges": [1, 0], "further_charges_may_be_stable": true, "transition_levels": [{"charges": "+1/0", "above_valence_band_eV": 2.72, "below_conduction_band_eV": 0.01, "kind": "shallow donor"}], "formation_energy_with_fermi_level_at_valence_band_top_eV": {"+1": -2.17, "0": 0.55}, "formation_energy_with_fermi_level_in_mid_gap_eV": -0.8, "growth_for_these_energies": {"chemical_potentials_from_elements_at_0_K_eV": {"O": -3.0, "N": 0.0}, "in_equilibrium_with": ["the phases into which the crystal would decompose, in its place", "solid Ti₈N₉ from our own calculations", "solid TiO₂ from the Materials Project"]}}, "structure": {"cell": {"a": 3.814, "b": 9.749, "c": 9.833}, "sites": [["Ti", "4c", 0, 0.1992, 0.25], ["Ti", "8f", 0, 0.1433, 0.5528], ["O", "4c", 0, 0.7511, 0.25], ["O", "8f", 0, 0.0449, 0.118], ["N", "8f", 0, 0.3071, 0.0772]], "relaxed_in": "r²SCAN", "starting_structure": "a calculated one from the Materials Project"}, "ground_state": {"method": "r²SCAN", "program": "our DFT code", "energy_above_hull_meV_per_atom": 14, "magnetic_order": "none"}, "notes_on_the_results": {"notes": ["Aligned by the mean electrostatic potential, HSE06's valence-band top lies 0.39 eV below r²SCAN's, and its conduction-band bottom 0.50 eV above r²SCAN's, whose gap is 1.85 eV with the supercell's settings. Unless it is said below, a deep level stays put while those edges move, so its depth changes by that edge's shift.", "The formation energies and levels are from single points in our DFT code with r²SCAN, at the same k-point, on the structures that VASP relaxed: the perfect cell's and the defect's at a charge of +1. The elements' energies are our DFT code's too, as the chemical potentials are. The structures, the spins, the orbitals that decide which states count and the band masses are VASP's. So are r²SCAN's own gap and band edges above.", "The level (+1/0) is shallow: no deeper state of its electron was found by a search that began in PBEsol, and a hydrogen-like model with a calculated band mass of 1 free-electron masses binds it by roughly 0.011 eV.", "At a charge of +1, it has 4 Ti at 2.02 to 2.14 Å, where N had 4 Ti at 1.98 to 2.05 Å.", "By these energies the crystal can't form from N₂ and O₂ at 1000 K and 1 bar (−1.03 eV for N and −1.10 eV for O), so, of the growths that its competing phases allow, the one that needs the least of those gases is taken, whether or not it is the best. These energies put the crystal 13 meV per atom above its competing phases of other formulas, which is within the functional's error, so it is taken as level with them, which narrows the chemical potentials' range or fixes them.", "At a charge of −1 the extra electrons spread widely from each of the search's usual starting structures that settled in PBEsol, whose conduction band lies too low. So four distorted starting structures were relaxed again at a k-point where that band lies 0.14 eV higher. None gave a settled structure with those electrons localised in the gap. A DX centre isn't ruled out.", "With the Fermi level less than 2.17 eV above the valence-band top its energy is below zero, so it would form until it had pushed the Fermi level back.", "Another form of this crystal is 4 meV per atom lower, so this one may be unstable to a distortion that this supercell can't hold."]}, "run_times": {"this_property": ["Our DFT code, r²SCAN single point, 3 runs: from 15 s (16 atoms, 48 k-points) to 61 s (80 atoms, 1 k-point, charged cell) on 4 vCPUs (Intel Xeon), summing to 2.0 min.", "Our DFT code, HSE06 single point with band energies (16 atoms, 81 k-points, bands at 3 k-points): 98 s on 16 vCPUs (AMD EPYC).", "Our DFT code, r²SCAN single point with band energies (16 atoms, 108 k-points, bands at 4 k-points): 11 s on 4 vCPUs (AMD EPYC).", "Our DFT code, r²SCAN DFPT Γ-point phonons, permittivity and Born charges with their ground state (16 atoms, 80 k-points, further k-points of its own for the field's response): 36 s on 16 vCPUs (AMD EPYC).", "pydefect, finite-size charge corrections, 10 runs: 2 to 3 s each on 4 vCPUs, summing to 23 s.", "Its runs, timed or not, include those on the perfect crystal, and any on an element, but not those behind its hull of competing phases."]}}